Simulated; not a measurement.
{"material": "amorphous La₂Si₂O₇", "defect": "S in place of O", "method": "These results are calculated by density functional theory, in the hybrid HSE06 unless a key names another functional. The film is modelled by 6 periodic cells, with no surface, which were chosen from 8 for a low energy, a wide gap and few dangling bonds. First the learned potential PET-MAD-S 1.6 quenched them from the melt at about 70 K/ps, with springs to keep hot anions from pairing. r²SCAN then aged each by keeping whichever of over 100 local disturbances lowered it, and r²SCAN+rVV10 relaxed it to zero stress. Plain r²SCAN then relaxed its atoms once more. Each site is a random O atom of a cell. The film only relaxes about the defect, and isn't melted or annealed with it, so an impurity that was there during growth may be bonded otherwise. Our plane-wave PAW DFT code relaxed each charge at fixed volume and spin, first in r²SCAN (500 eV) from distorted starts and from the neighbouring charges' structures, and then in HSE06 (450 eV) from the best of those, at Γ. Spin–orbit coupling and zero-point motion are left out. Charged cells have Kumagai and Oba's correction, and vertical levels that of Gake et al., both in our own code, with the film's dielectric constants from perturbation theory in r²SCAN, at Γ in one to three of its cells.", "known_error": "In our tests, mostly on vacancies, H and main-group guests in oxides and nitrides, a site's thermodynamic level in HSE06 moved by 0.05 eV in VASP at the same structures (root mean square), by 0.2 in a cell four times as large, and by 0.2 with 60% more starts, which moved a mean of six sites by 0.1. Most hardly moved, and a few by 1 eV or more. Those starts moved HSE06's vertical levels by 0.4 eV, and formation energies in both HSE06 and r²SCAN by 0.2, apart from two sites in Si₃N₄. Where we compared them, HSE06's gaps of such cells lay from about 1.5 eV under measured ones (SiO₂ and AlN) to about 1 over (Nb₂O₅), so whether a level near an edge is in a real film's gap isn't settled.", "check_against_measurements": "In HSE06, eleven vertical levels in amorphous oxides were 0.9 eV from measured absorption, photoemission and detrapping energies (root mean square), which misses our bar of 0.6, though an absorption also has the attraction that these leave out. The error in a change was 1.2 eV, against 2.1 for predicting none. HSE06's thermodynamic levels in two silicate glasses failed against redox potentials in melts: under 80% of pairs were in order, and changes were worse than predicting none. A melt compensates each charge and these cells don't, and the errors follow the defect's charge, by about 1 eV for each unit.", "definitions": "A level is the Fermi level at which two relaxed charges are equal in energy, whatever barrier lies between them. A vertical level keeps the atoms of its first charge, and has no attraction between electron and hole. Each method's edges are its own highest filled and lowest empty levels of the same cell with nothing added. They can be tail states, and they and the film's own traps can lie on the miscoordinated atoms that a fast quench leaves. U is the level at which a charge gains an electron less that at which it loses one. It is given only at sites where every carrier is on or beside the defect, so its mean needn't be the difference of the mean levels. A carrier counts as spread if under about half of it lies in a sphere of 15 atoms' volume. So small a cell can't hold a shallow, hydrogen-like state. A state with no unpaired electron is spin-restricted. Each method has its own state of each charge, which is the lowest that it found, except that one with a spread carrier has to be 0.7 eV lower to count, and one with a carrier trapped elsewhere 0.5 eV. Charges that weren't tried can be lower, as the film itself can trap further carriers. A bond is any contact within 0.45 Å of the covalent radii's sum that no third atom bridges at over 80°. Formation energies have the Fermi level at the method's own valence edge, and exchange atoms with orthorhombic S₈ and O₂ molecules. They leave out what the glass itself gained, where undoing the defect shows a gain.", "charges_tried": ["+2", "+1", "0", "−1"], "sites": 6, "levels": [{"charges": "+2/+1", "above_valence_edge_in_hse06_ev": {"mean": 2.47, "standard_deviation": 0.4, "sites": 6}, "below_conduction_edge_in_hse06_ev": {"mean": 3.37, "standard_deviation": 0.49, "sites": 6}, "above_valence_edge_by_site_in_hse06_ev": [2.73, 2.49, 2.16, 2.43, 3.06, 1.94], "above_valence_edge_where_all_carriers_are_on_or_beside_the_defect_in_hse06_ev": {"mean": 2.46, "standard_deviation": 0.44, "sites": 5}, "above_valence_edge_in_r2scan_ev": {"mean": 1.54, "standard_deviation": 0.41, "sites": 6}, "notes_on_hse06": ["At 1 of the 6 sites a carrier lies mainly on the film's atoms beyond the defect's first neighbours at charge +1, in a trap that the film has anyway or that the defect made."]}, {"charges": "+1/0", "above_valence_edge_in_hse06_ev": {"mean": 1.31, "standard_deviation": 0.32, "sites": 6}, "below_conduction_edge_in_hse06_ev": {"mean": 4.53, "standard_deviation": 0.42, "sites": 6}, "above_valence_edge_by_site_in_hse06_ev": [1.36, 1.03, 1.51, 1.48, 1.64, 0.81], "above_valence_edge_where_all_carriers_are_on_or_beside_the_defect_in_hse06_ev": {"mean": 1.36, "standard_deviation": 0.32, "sites": 5}, "above_valence_edge_in_r2scan_ev": {"mean": 0.6, "standard_deviation": 0.35, "sites": 6}, "notes_on_hse06": ["At 1 of the 6 sites a carrier lies mainly on the film's atoms beyond the defect's first neighbours at charge +1, in a trap that the film has anyway or that the defect made."]}, {"charges": "0/−1", "above_valence_edge_in_hse06_ev": {"mean": 5.57, "standard_deviation": 0.25, "sites": 6}, "below_conduction_edge_in_hse06_ev": {"mean": 0.27, "standard_deviation": 0.28, "sites": 6}, "above_valence_edge_by_site_in_hse06_ev": [5.86, 5.37, 5.43, 5.9, 5.46, 5.37], "above_valence_edge_where_all_carriers_are_on_or_beside_the_defect_in_hse06_ev": {"mean": 5.66, "standard_deviation": 0.25, "sites": 4}, "above_valence_edge_in_r2scan_ev": {"mean": 4.67, "standard_deviation": 0.23, "sites": 6}, "notes_on_hse06": ["At 4 of the 6 sites the spin changes on the atoms beside the S, and hardly on the S itself.", "At 2 of the 6 sites a carrier lies mainly on the film's atoms beyond the defect's first neighbours at charge −1, in a trap that the film has anyway or that the defect made.", "At 1 of the 6 sites it lies above the conduction edge, so charge −1 is at best metastable."]}, {"charges": "+2/0", "above_valence_edge_in_hse06_ev": {"mean": 1.89, "standard_deviation": 0.32, "sites": 6}, "below_conduction_edge_in_hse06_ev": {"mean": 3.95, "standard_deviation": 0.43, "sites": 6}, "above_valence_edge_by_site_in_hse06_ev": [2.04, 1.76, 1.83, 1.96, 2.35, 1.37], "above_valence_edge_in_r2scan_ev": {"mean": 1.07, "standard_deviation": 0.34, "sites": 6}}], "vertical_levels": [{"from_charge": "+2", "to_charge": "+1", "above_valence_edge_in_hse06_ev": {"mean": 5.1, "standard_deviation": 0.28, "sites": 5}, "below_conduction_edge_in_hse06_ev": {"mean": 0.79, "standard_deviation": 0.3, "sites": 5}, "above_valence_edge_by_site_in_hse06_ev": [5.39, 5.19, 4.67, 5.28, null, 4.99], "notes_on_hse06": ["At 1 of the 6 sites there is no value, as a carrier lay away from the defect, the orbital nearest the gap wasn't the defect's, the changed state wasn't found on it, or a calculation failed. The mean leaves such sites out."]}, {"from_charge": "+1", "to_charge": "+2", "above_valence_edge_in_hse06_ev": {"mean": -0.19, "standard_deviation": 0.11, "sites": 4}, "below_conduction_edge_in_hse06_ev": {"mean": 6.03, "standard_deviation": 0.23, "sites": 4}, "above_valence_edge_by_site_in_hse06_ev": [-0.04, null, -0.24, -0.31, -0.19, null], "notes_on_hse06": ["At 4 of the 6 sites it lies within the valence band.", "At 2 of the 6 sites there is no value, as a carrier lay away from the defect, the orbital nearest the gap wasn't the defect's, the changed state wasn't found on it, or a calculation failed. The mean leaves such sites out."]}, {"from_charge": "+1", "to_charge": "0", "above_valence_edge_in_hse06_ev": {"mean": 3.23, "standard_deviation": 0.48, "sites": 5}, "below_conduction_edge_in_hse06_ev": {"mean": 2.59, "standard_deviation": 0.5, "sites": 5}, "above_valence_edge_by_site_in_hse06_ev": [3.68, null, 3.15, 3.3, 3.58, 2.47], "notes_on_hse06": ["At 1 of the 6 sites there is no value, as a carrier lay away from the defect, the orbital nearest the gap wasn't the defect's, the changed state wasn't found on it, or a calculation failed. The mean leaves such sites out."]}, {"from_charge": "0", "to_charge": "+1", "above_valence_edge_in_hse06_ev": {"mean": -0.01, "standard_deviation": 0.18, "sites": 5}, "below_conduction_edge_in_hse06_ev": {"mean": 5.84, "standard_deviation": 0.32, "sites": 5}, "above_valence_edge_by_site_in_hse06_ev": [-0.15, null, 0.26, -0.01, 0.04, -0.19], "notes_on_hse06": ["At 3 of the 6 sites it lies within the valence band.", "At 1 of the 6 sites there is no value, as a carrier lay away from the defect, the orbital nearest the gap wasn't the defect's, the changed state wasn't found on it, or a calculation failed. The mean leaves such sites out."]}, {"from_charge": "−1", "to_charge": "0", "above_valence_edge_in_hse06_ev": {"mean": 4.04, "standard_deviation": 0.79, "sites": 4}, "below_conduction_edge_in_hse06_ev": {"mean": 1.8, "standard_deviation": 0.66, "sites": 4}, "above_valence_edge_by_site_in_hse06_ev": [4.74, null, 4.43, 2.93, 4.05, null], "notes_on_hse06": ["At 2 of the 6 sites there is no value, as a carrier lay away from the defect, the orbital nearest the gap wasn't the defect's, the changed state wasn't found on it, or a calculation failed. The mean leaves such sites out."]}], "u_by_charge_in_hse06_ev": {"+1": {"mean": -1.1, "standard_deviation": 0.32, "sites": 5}, "0": {"mean": 4.17, "standard_deviation": 0.34, "sites": 4}}, "states_in_hse06": [{"charge": "+2", "sites_by_where_its_carriers_lie": {"on or beside the defect": 6}, "sites_where_it_is_the_lowest_of_the_charges_tried_somewhere_in_the_gap": 6, "sites_by_unpaired_electrons": {"0": 6}, "sites_with_a_new_bond_between_anions": {"O–S": 6}, "bonds_of_the_added_S": {"La": {"mean_number": 1.7, "mean_length_angstrom": 3.08}, "O": {"mean_number": 1.0, "mean_length_angstrom": 1.67}, "Si": {"mean_number": 0.8, "mean_length_angstrom": 2.21}}, "formation_energy_in_r2scan_ev": {"mean": 1.44, "standard_deviation": 0.55, "sites": 6}}, {"charge": "+1", "sites_by_where_its_carriers_lie": {"on or beside the defect": 5, "some trapped elsewhere in the film": 1}, "sites_where_it_is_the_lowest_of_the_charges_tried_somewhere_in_the_gap": 0, "sites_by_unpaired_electrons": {"1": 6}, "sites_by_element_with_most_spin": {"S": 4, "O": 2}, "the_guests_spin_and_bonds_are_of": "the 5 of these sites with no carrier elsewhere", "spin_on_the_added_S_where_the_state_has_unpaired_electrons": {"mean": 0.58, "standard_deviation": 0.14, "sites": 5}, "bonds_of_the_added_S": {"La": {"mean_number": 2.0, "mean_length_angstrom": 3.06}, "Si": {"mean_number": 1.0, "mean_length_angstrom": 2.15}}, "formation_energy_in_r2scan_ev": {"mean": 2.98, "standard_deviation": 0.25, "sites": 6}}, {"charge": "0", "sites_where_it_is_the_lowest_of_the_charges_tried_somewhere_in_the_gap": 6, "sites_by_unpaired_electrons": {"0": 6}, "bonds_of_the_added_S": {"La": {"mean_number": 3.5, "mean_length_angstrom": 3.08}, "Si": {"mean_number": 1.0, "mean_length_angstrom": 2.09}}, "formation_energy_in_r2scan_ev": {"mean": 3.58, "standard_deviation": 0.49, "sites": 6}}, {"charge": "−1", "sites_by_where_its_carriers_lie": {"on or beside the defect": 4, "some trapped elsewhere in the film": 2}, "sites_where_it_is_the_lowest_of_the_charges_tried_somewhere_in_the_gap": 5, "sites_by_unpaired_electrons": {"1": 6}, "sites_by_element_with_most_spin": {"La": 5, "Si": 1}, "the_guests_spin_and_bonds_are_of": "the 4 of these sites with no carrier elsewhere", "spin_on_the_added_S_where_the_state_has_unpaired_electrons": {"mean": 0.04, "standard_deviation": 0.03, "sites": 4}, "bonds_of_the_added_S": {"La": {"mean_number": 4.0, "mean_length_angstrom": 3.08}, "Si": {"mean_number": 1.0, "mean_length_angstrom": 2.13}}, "formation_energy_in_r2scan_ev": {"mean": 8.25, "standard_deviation": 0.62, "sites": 6}}], "film": {"cells": 6, "atoms_in_a_cell": {"La": 20, "O": 70, "Si": 20}, "atoms_of_all_its_cells_by_number_of_bonds_in_r2scan": {"La": {"6": 12, "7": 42, "8": 59, "9": 7}, "O": {"2": 26, "3": 247, "4": 147}, "Si": {"4": 120}}, "density_in_r2scan_rvv10_g_per_cm3": 4.7, "static_dielectric_constant_in_r2scan": 13.55, "electronic_dielectric_constant_in_r2scan": 3.26, "gap_in_hse06_ev": 5.83, "gap_in_r2scan_ev": 4.61, "cells_found_to_trap_one_hole_stably_with_nothing_added_in_hse06": "6 of 6", "level_of_that_hole_above_valence_edge_in_hse06_ev": {"mean": 1.02, "standard_deviation": 0.19, "sites": 6}, "cells_found_to_trap_one_electron_stably_with_nothing_added_in_hse06": "6 of 6", "level_of_that_electron_above_valence_edge_in_hse06_ev": {"mean": 5.15, "standard_deviation": 0.28, "sites": 6}}, "run_times": ["a batch of r²SCAN relaxations in our DFT code, 161 runs (110 atoms): 13 to 1,014 s each on 16 vCPUs (AMD EPYC).", "a batch of HSE06 relaxations in our DFT code, 39 runs (2 to 110 atoms): 22 to 856 s each on 16 vCPUs (AMD EPYC, Intel Xeon).", "a batch of HSE06 single points in our DFT code, 6 runs (110 atoms): 250 to 1,901 s each on 16 vCPUs (AMD EPYC, Intel Xeon)."]}